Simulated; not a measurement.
{"formula": "C12H24Cl2CuN4O18Sr2", "space_group": "P-1", "property": "refractive index and optical absorption", "method": {"name": "r²SCAN+rVV10 by independent particles, moved to HSE06's gap, without excitons, local fields, phonons or spin–orbit coupling", "program": "dft", "known_error": "We have no test on magnets, and in our tests on 54 other crystals with direct gaps over 1.2 eV, it missed the refractive index measured below the gap by 3% on average."}, "notes": ["The onsets share the error of HSE06's gap. In our tests on nine magnetic oxides of copper, HSE06's gap was always wider than the measured one, by 1.4 eV on average.", "Coordinates of k are in the reciprocal axes of the conventional cell.", "The remaining notes are on the crystal's structure and ground state.", "r²SCAN binds monovalent Cu in oxides too weakly against divalent Cu and the metal, by about 0.1 eV for each Cu atom in our test against measurement. So it makes Cu₂O unstable against CuO and Cu, though the real one is stable. r²SCAN binds monovalent Cu in halides too weakly against divalent Cu and the metal, by 0.3 to 0.5 eV for each Cu atom in our tests against measurement. So it makes the real CuCl, CuBr and CuI unstable, and halides with less Cu too stable.", "Without a U, the gap in r²SCAN+rVV10 of a compound with moments on an open d shell can be several times too narrow.", "r²SCAN+rVV10 can choose the wrong magnetic order, or give one to a crystal that really has none."], "caution": "Some of these results are doubtful; see the notes after them.", "values": {"refractive_index_at_long_wavelengths": 1.63, "electronic_permittivity": 2.67, "refractive_index_at_589_nm": 1.66, "refractive_index_at_589_nm_by_polarisation": {"at 46° from b": 1.54, "at 44° from a": 1.69, "at 13° from c": 1.74}, "birefringence_at_long_wavelengths": 0.18, "birefringence_at_589_nm": 0.195, "abbe_number": 35, "onset_of_direct_absorption_at_1_per_μm_eV": 4.27, "onset_above_band_gap_eV": 0.61, "onset_of_direct_absorption_at_10_per_μm_eV": 4.7, "direct_absorption_at_589_nm_per_μm": 0, "efficiency_of_an_ideal_solar_cell_0.5_μm_thick_by_direct_absorption_percent": 0.0}, "structure": {"cell": {"a": 6.581, "b": 7.536, "c": 13.238, "alpha": 82.24, "beta": 80.1, "gamma": 80.64}, "sites": [["Sr", "2i", 0.2632, 0.1133, 0.4014], ["Cu", "1a", 0, 0, 0], ["C", "2i", 0.0108, 0.9443, 0.2091], ["C", "2i", 0.1594, 0.1537, 0.8064], ["C", "2i", 0.2761, 0.2347, 0.6146], ["C", "2i", 0.2828, 0.245, 0.7272], ["C", "2i", 0.3397, 0.2293, 0.9245], ["C", "2i", 0.4562, 0.3271, 0.8444], ["O", "2i", 0.034, 0.9651, 0.2974], ["O", "2i", 0.1146, 0.4431, 0.1244], ["O", "2i", 0.1352, 0.4247, 0.3248], ["O", "2i", 0.1234, 0.0009, 0.1255], ["O", "2i", 0.14, 0.8147, 0.5054], ["O", "2i", 0.1618, 0.3519, 0.5655], ["O", "2i", 0.398, 0.1057, 0.577], ["O", "2i", 0.4228, 0.0985, 0.2149], ["O", "2i", 0.406, 0.6969, 0.6462], ["N", "2i", 0.1889, 0.1483, 0.9046], ["N", "2i", 0.4267, 0.3369, 0.7469], ["H", "2i", -0.0022, 0.3931, 0.1081], ["H", "2i", 0.0229, 0.5054, 0.3612], ["H", "2i", 0.1137, 0.7227, 0.4667], ["H", "2i", 0.1559, 0.5281, 0.0649], ["H", "2i", 0.1228, 0.4445, 0.2512], ["H", "2i", 0.2374, 0.7546, 0.5522], ["H", "2i", 0.3182, 0.0785, 0.175], ["H", "2i", 0.3647, 0.2221, 1.0037], ["H", "2i", 0.3182, 0.741, 0.7066], ["H", "2i", 0.4262, 0.6002, 0.1393], ["H", "2i", 0.4898, 0.8225, 0.8312], ["H", "2i", 0.5497, 0.4313, 0.3317], ["Cl", "2i", 0.2614, 0.7022, 0.9339]], "relaxed_in": "r²SCAN+rVV10", "starting_structure": "a measured one from the Crystallography Open Database"}, "ground_state": {"method": "r²SCAN+rVV10", "program": "dft", "energy_above_hull_meV_per_atom": 131, "magnetic_order": "ferromagnetic", "kind_of_order_is_decided_in_this_method": false}, "notes_on_the_results": {"notes": ["Every transition is moved up by 2.12 eV, which makes the least direct gap 3.70 eV, as in HSE06. The band gap in HSE06 is 3.66 eV, and without a phonon or the flip of a spin nothing is absorbed between the two.", "The transition across r²SCAN+rVV10's least direct gap, at the zone-boundary point k = (0, 0.5, 0), is forbidden or nearly so: its Kane energy 2|p|²/m is under 0.01 eV. The first transition at that point whose mean Kane energy is 1 eV or more lies 2.71 eV higher.", "Direct absorption that is under 1 per μm, but can still matter in a thick piece, begins at the least direct gap of 3.70 eV.", "Some polarisation reaches 1 per μm at 4.26 eV, and at 4.71 eV all of them do, a spread of 0.45 eV. The first polarisation lies at 22° from b and the last at 28° from a, 84° apart.", "Up to 11 eV, the mean ε₂, smoothed by 0.1 eV, has 6 peaks, of which the lowest in energy and the most prominent are 0.66 at 4.7 eV, 1.6 at 5.6 eV, 2.6 at 6.4 eV and 2.4 at 9.1 eV.", "The shift exceeds the gap that it corrects, so the strength of the absorption near the edge is uncertain. Where that absorption is strong, the index is uncertain too, even at long wavelengths. In a magnet one shift for all transitions is crude, and those within an ion's own shell, which colour many such crystals, are missing. Local fields would lower the index and the absorption most for light polarised perpendicular to its layers. In our tests on four layered semiconductors, that index less the one within the layers was 0.2 to 0.6 too high, so a large birefringence may be half the real one, and a small one many times too small or of the wrong sign.", "The remaining notes are on the crystal's structure and ground state.", "Its volume ends 5% smaller than in the measured structure from which it began. The calculation leaves out thermal and zero-point expansion.", "The magnetic order is undecided, since the lowest states are too close to rank with confidence."]}, "run_times": {"this_property": ["HSE06 single point with band energies (63 atoms, 18 k-points, bands at 7 k-points, spin-polarised): 99 s on 32 vCPUs (AMD EPYC).", "r²SCAN+rVV10 single point with independent-particle optics (63 atoms, 72 k-points, 290 bands, k·p interpolation between the k-points, spin-polarised): 3.7 min on 16 vCPUs (AMD EPYC).", "r²SCAN+rVV10 single point with independent-particle optics (63 atoms, 72 k-points, 1 k-point for the optics, 92 empty bands, spin-polarised): 2.2 min on 16 vCPUs (AMD EPYC).", "Together these used 2.4 vCPU-hours."]}}